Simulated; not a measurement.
{"formula": "Ca3Rh8B6", "space_group": "Fmmm", "property": "electric field gradients and quadrupole couplings", "method": {"name": "r²SCAN", "program": "dft", "known_error": "In our tests on 74 crystals, 83 quadrupole couplings of various elements lay typically 10% from the measured ones, and within 25% four times in five, though small ones can be far off."}, "notes": ["The gradients are for atoms at rest. Vzz is the tensor's principal value of largest size. A coupling is the size of eQVzz/h, for the isotope's tabulated quadrupole moment Q (Stone, IAEA, INDC(NDS)-0833, 2021). A site's number counts its element's sites in the structure's order."], "caution": "Some of these results are doubtful; see the notes after them.", "values": {"sites": {"Ca1": {"Vzz_1e21_V_per_m2": 4.55, "asymmetry": 0.13, "isotope": "43Ca", "quadrupole_coupling_size_MHz": 4.49, "highest_NQR_line_MHz": 0.96}, "Ca2": {"Vzz_1e21_V_per_m2": -3.17, "asymmetry": 0.9, "isotope": "43Ca", "quadrupole_coupling_size_MHz": 3.13, "highest_NQR_line_MHz": 0.612}, "Rh1": {"Vzz_1e21_V_per_m2": 8.24, "asymmetry": 0.24}, "Rh2": {"Vzz_1e21_V_per_m2": 4.12, "asymmetry": 0.39}, "Rh3": {"Vzz_1e21_V_per_m2": 2.27, "asymmetry": 0.36}, "B1": {"Vzz_1e21_V_per_m2": 0.14, "asymmetry": 0.62, "Vzz_axis": "along c", "isotope": "11B", "quadrupole_coupling_size_MHz": 0.141, "highest_NQR_line_MHz": 0.075}, "B2": {"Vzz_1e21_V_per_m2": 0.78, "asymmetry": 0.81, "Vzz_axis": "at 85° to its shortest bond (to Rh)", "isotope": "11B", "quadrupole_coupling_size_MHz": 0.763, "highest_NQR_line_MHz": 0.421}}}, "structure": {"cell": {"a": 5.499, "b": 9.726, "c": 17.01}, "sites": [["Ca", "4a", 0, 0, 0], ["Ca", "8i", 0, 0, 0.1821], ["Rh", "8f", 0.25, 0.25, 0.25], ["Rh", "8i", 0, 0, 0.4135], ["Rh", "16j", 0.25, 0.25, 0.0848], ["B", "8h", 0, 0.3335, 0], ["B", "16m", 0, 0.1601, 0.3288]], "relaxed_in": "r²SCAN", "starting_structure": "a measured one from the Crystallography Open Database"}, "ground_state": {"method": "r²SCAN", "program": "dft", "energy_above_hull_meV_per_atom": 0, "magnetic_order": "none"}, "notes_on_the_results": {"notes": ["By Löwdin's projections, B1's p orbital along the axis of Vzz holds 0.80 electrons, and the two across it 0.87 each on average; B2's p orbital along the axis of Vzz holds 0.79 electrons, and the two across it 0.86 each on average. These counts move charge from anions to cations, so they compare only between sites with like neighbours, and to about 0.03 electron. In our tests an imbalance of under 0.2 electron followed the gradient poorly.", "At Ca1, Ca2, Rh1, Rh2 and Rh3, a coarser mesh of k-points may change the gradient by up to a quarter, or by 0.04 × 10²¹ V/m² where it is small.", "Where the asymmetry is near 1, Vzz's sign and axis say little."]}, "run_times": {"this_property": ["r²SCAN single point with electric field gradients, 2 runs (17 atoms): 9 s (405 k-points) and 18 s (1,029 k-points) on 16 vCPUs (AMD EPYC).", "r²SCAN single point (17 atoms, 405 k-points): 13 s on 16 vCPUs (AMD EPYC).", "Together these used 11 vCPU-minutes."]}}